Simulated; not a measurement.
{"formula": "CaBi2O5", "space_group": "P2_1/c", "property": "band gap", "method": {"name": "HSE06, without phonons or spin–orbit coupling, but for the values that name the coupling", "program": "dft", "known_error": "In our tests on 150 semiconductors to which it gave 1 to 4 eV, HSE06 missed the measured gap by 0.3 eV on average, and was up to about 1 eV too narrow in ionic ones."}, "notes": ["The change that spin–orbit coupling makes to the gap is from HSE06 made self-consistent with it.", "Coordinates of k are in the reciprocal axes of the conventional cell."], "caution": "The crystal's structure or ground state is in some doubt; see the notes after the results.", "structure": {"cell": {"a": 5.867, "b": 11.841, "c": 8.886, "beta": 108.84}, "sites": [["Ca", "4e", 0.035, 0.0949, 0.1663], ["Bi", "4e", 0.3833, 0.6231, 0.0523], ["Bi", "4e", 0.4574, 0.0977, 0.8537], ["O", "4e", 0.2178, 0.5484, 0.1904], ["O", "4e", 0.2288, 0.7222, 0.49], ["O", "4e", 0.2724, 0.0272, 0.013], ["O", "4e", 0.3049, 0.2051, 0.3483], ["O", "4e", 0.3446, 0.5336, 0.8488]], "relaxed_in": "r²SCAN", "starting_structure": "a calculated one from the Alexandria database"}, "values": {"band_gap_eV": 2.16, "gap_type": "direct", "valence_top_at": "Γ", "conduction_bottom_at": "Γ", "least_direct_gap_eV": 2.16, "band_gap_with_spin_orbit_eV": 2.17, "least_direct_gap_with_spin_orbit_eV": 2.17}, "ground_state": {"method": "r²SCAN", "program": "dft", "energy_above_hull_meV_per_atom": 118, "band_gap_eV": 1.35, "band_gap_with_spin_orbit_eV": 1.37, "magnetic_order": "none"}, "notes_on_the_results": {"notes": ["The conduction bands are as low at a point near k = (0.15, 0, 0.15), to within 0.01 eV.", "The remaining notes are on the crystal's structure and ground state.", "Another structure of this formula, one from the Materials Project in space group Pbca, lies 110 meV per atom below the crystal."]}, "run_times": {"this_property": ["HSE06 single point with band energies (32 atoms, 24 k-points, bands at 6 k-points): 62 s on 32 vCPUs (Intel Xeon).", "HSE06 single point with band energies (32 atoms, 6 k-points, bands at 1 k-point): 21 s on 16 vCPUs (Intel Xeon).", "HSE06+SOC single point with band energies (32 atoms, 6 k-points, bands at 1 k-point): 1.9 min on 32 vCPUs (Intel Xeon).", "Together these used 99 vCPU-minutes."]}}